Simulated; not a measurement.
{"formula": "Rb2KHTe", "space_group": "P4/mmm", "property": "spin–orbit splittings at the band edges", "method": {"name": "r²SCAN with spin–orbit coupling", "program": "dft", "known_error": "In our tests on 11 semiconductors with no atom heavier than tellurium, r²SCAN's split-off energies were typically 5% under the measured ones (in Carrier and Wei, arXiv:cond-mat/0403409), while its gaps are usually too narrow, and its spin splittings have had only one test against measurement (Sakano et al., arXiv:1205.3005)."}, "notes": ["The bands, and so the gap, were made self-consistent with spin–orbit coupling, with no atom moved.", "The crystal has an inversion, which with time reversal keeps every level twofold, so no band's spins are split.", "The remaining notes are on the crystal's structure and ground state.", "The gap in r²SCAN+rVV10 is typically 20 to 30% too narrow, by our tests.", "With spin–orbit coupling a gap in r²SCAN+rVV10 is usually too narrow, so it needn't be nearer the real one than the gap without."], "values": {"r²SCAN_gap_without_the_coupling_eV": 2.91, "r²SCAN_gap_with_the_coupling_eV": 2.73, "valence_top_at": "Γ", "conduction_bottom_at": "A", "valence_split_off_energy_eV": 0.68, "valence_spin_splitting_meV": 0, "valence_spin_splitting_coefficient_α_eV_Å": 0, "conduction_spin_splitting_meV": 0, "conduction_spin_splitting_coefficient_α_eV_Å": 0}, "structure": {"cell": {"a": 5.505, "c": 5.4}, "sites": [["Rb", "2e", 0, 0.5, 0.5], ["K", "1a", 0, 0, 0], ["H", "1b", 0, 0, 0.5], ["Te", "1c", 0.5, 0.5, 0]], "relaxed_in": "r²SCAN+rVV10", "starting_structure": "a calculated one from the Alexandria database"}, "ground_state": {"method": "r²SCAN+rVV10", "program": "dft", "energy_above_hull_meV_per_atom": 8, "magnetic_order": "none"}, "notes_on_the_results": {"notes": ["Without the coupling, the valence edge at Γ has three levels within 121 meV. With it, the second pair of levels there lies 99 meV lower than the first, and the third 735 meV lower. That fits one threefold level which the crystal field has split, with a split-off energy of 679 meV, though the levels' orbitals weren't examined.", "Without the coupling, the conduction edge isn't a threefold level that lies clear of the other bands, so it gets no split-off energy."]}, "run_times": {"this_property": ["r²SCAN single point, 2 runs (5 atoms): 5 s (48 k-points) and 6 s (250 k-points) on 4 vCPUs (Intel Xeon).", "r²SCAN single point with band energies, 2 runs (5 atoms, 48 k-points): 4 s (bands at 12 k-points) and 5 s (bands at 58 k-points) on 4 vCPUs (Intel Xeon).", "r²SCAN+SOC single point with band energies (5 atoms, 48 k-points, with a search for the band edges over many further k-points): 6 s on 16 vCPUs (Intel Xeon).", "Together these used 2.9 vCPU-minutes."]}}